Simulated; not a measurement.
{"formula": "ScRhIn2", "space_group": "I4/mmm", "property": "electric field gradients and quadrupole couplings", "method": {"name": "r²SCAN", "program": "dft", "known_error": "In our tests on 74 crystals, 83 quadrupole couplings of various elements lay typically 10% from the measured ones, and within 25% four times in five, though small ones can be far off."}, "notes": ["The gradients are for atoms at rest. Vzz is the tensor's principal value of largest size. A coupling is the size of eQVzz/h, for the isotope's tabulated quadrupole moment Q (Stone, IAEA, INDC(NDS)-0833, 2021). A site's number counts its element's sites in the structure's order.", "Spin–orbit coupling is left out, which can move the gradients at and beside In. In our tests it moved some heavy elements' by next to nothing, and Bi's in Bi₂Se₃ by over half."], "caution": "Some of these results are doubtful; see the notes after them.", "structure": {"cell": {"a": 4.381, "c": 16.409}, "sites": [["Sc", "4e", 0, 0, 0.1438], ["Rh", "4d", 0, 0.5, 0.25], ["In", "4c", 0, 0.5, 0], ["In", "4e", 0, 0, 0.352]], "relaxed_in": "r²SCAN", "starting_structure": "a calculated one from the Alexandria database"}, "values": {"sites": {"Sc": {"Vzz_1e21_V_per_m2": 0.27, "asymmetry": 0.0, "isotope": "45Sc", "quadrupole_coupling_size_MHz": 1.43, "highest_NQR_line_MHz": 0.306}, "Rh": {"Vzz_1e21_V_per_m2": -0.85, "asymmetry": 0.0}, "In1": {"Vzz_1e21_V_per_m2": 6.6, "asymmetry": 0.58, "Vzz_axis": "at right angles to c", "isotope": "115In", "quadrupole_coupling_size_MHz": 123, "highest_NQR_line_MHz": 20.0}, "In2": {"Vzz_1e21_V_per_m2": 3.23, "asymmetry": 0.0, "Vzz_axis": "along c", "isotope": "115In", "quadrupole_coupling_size_MHz": 60.3, "highest_NQR_line_MHz": 10.0}}}, "ground_state": {"method": "r²SCAN", "program": "dft", "energy_above_hull_meV_per_atom": 44, "magnetic_order": "none"}, "notes_on_the_results": {"notes": ["By Löwdin's projections, In1's p orbital along the axis of Vzz holds 0.61 electrons, and the two across it 0.76 each on average; In2's p orbital along the axis of Vzz holds 0.72 electrons, and the two across it 0.78 each on average. These counts move charge from anions to cations, so they compare only between sites with like neighbours, and to about 0.03 electron. In our tests an imbalance of under 0.2 electron followed the gradient poorly.", "At Sc and Rh, a coarser mesh of k-points may change the gradient by up to a quarter, or by 0.04 × 10²¹ V/m² where it is small."]}, "run_times": {"this_property": ["r²SCAN single point with electric field gradients, 2 runs (8 atoms): 11 s (1,600 k-points) and 12 s (2,700 k-points) on 16 vCPUs (AMD EPYC).", "r²SCAN single point (8 atoms, 512 k-points): 18 s on 4 vCPUs (AMD EPYC).", "Together these used 7.3 vCPU-minutes."]}}